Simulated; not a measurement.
{"formula": "K3Sc(PO4)2", "space_group": "P-3", "property": "dielectric response", "method": {"name": "r²SCAN perturbation theory, at 0 K", "program": "dft", "known_error": "In our tests against measurements, in r²SCAN, electronic permittivities under 5, in transition metals' compounds, were typically 10% off (4 crystals), and static ones under 20 were 4% off (85, mostly measured at room temperature)."}, "notes": ["The indices and the reflectance, at normal incidence, hold well below the gap and above the vibrations, and the polarisability is by Clausius and Mossotti's relation. A single permittivity is a mean over directions, and the single index and the reflectance follow from the mean electronic permittivity. The principal indices are listed lowest first, and the birefringence is their spread.", "Tensors have x along a and y in the plane of a and b, and a Born tensor is that of the atom at its site's listed position, with a row for each direction of the field. An element's sites are numbered in the structure's order.", "The listed frequencies are harmonic, at Γ and transverse, with each degenerate set given once. Stability away from Γ wasn't calculated.", "The remaining notes are on the crystal's structure and ground state.", "The gap in r²SCAN is typically 20 to 30% too narrow, by our tests."], "caution": "Some of these results are doubtful; see the notes after them.", "values": {"static_permittivity": 10.1, "electronic_permittivity": 2.75, "ionic_permittivity": 7.31, "refractive_index": 1.66, "principal_refractive_indices": [1.624, 1.674, 1.674], "birefringence": 0.05, "reflectance_below_the_gap": 0.061, "electronic_polarisability_Å3_per_formula_unit": 17.2, "static_permittivity_tensor": [[10.9, 0, 0], [0, 10.9, 0], [0, 0, 8.31]], "electronic_permittivity_tensor": [[2.8, 0, 0], [0, 2.8, 0], [0, 0, 2.64]], "born_charges_e": [{"site": "K1", "mean": 1.25, "tensor": [[1.19, 0.01, 0], [-0.01, 1.19, 0], [0, 0, 1.37]]}, {"site": "K2", "mean": 1.23, "tensor": [[1.19, -0.01, 0], [0.01, 1.19, 0], [0, 0, 1.3]]}, {"site": "K3", "mean": 1.17, "tensor": [[1.17, 0, -0.02], [0, 1.15, -0.01], [0.01, 0.01, 1.19]]}, {"site": "Sc1", "mean": 4.17, "tensor": [[4.49, -0.16, 0], [0.16, 4.49, 0], [0, 0, 3.54]]}, {"site": "Sc2", "mean": 4.16, "tensor": [[4.51, 0.06, 0], [-0.06, 4.51, 0], [0, 0, 3.46]]}, {"site": "P", "mean": 3.72, "tensor": [[3.94, 0, 0.2], [-0.01, 3.86, 0.08], [-0.16, -0.1, 3.35]]}, {"site": "O1", "mean": -1.98, "tensor": [[-1.88, 0.83, 0.47], [0.8, -2.56, -0.78], [0.4, -0.59, -1.52]]}, {"site": "O2", "mean": -1.65, "tensor": [[-1.36, -0.02, 0.16], [-0.02, -1.27, 0.08], [0.24, 0.14, -2.31]]}, {"site": "O3", "mean": -1.98, "tensor": [[-2.97, 0.03, -1.12], [0.06, -1.28, 0.03], [-0.86, 0.03, -1.69]]}, {"site": "O4", "mean": -1.98, "tensor": [[-1.84, -0.8, 0.31], [-0.8, -2.65, 0.54], [0.29, 0.44, -1.43]]}], "infrared_active_frequencies_cm-1": [28, 42, 90, 93, 109, 119, 133, 134, 142, 149, 158, 168, 179, 191, 197, 207, 209, 218, 233, 240, 272, 285, 308, 352, 390, 390, 410, 426, 534, 537, 578, 582, 597, 605, 955, 971, 973, 977, 986, 1092, 1116, 1134], "permittivity_that_each_adds": [0.03, 1.36, 0.4, 0.2, 0.1, 0.21, 0.89, 0.06, 0.03, 0.08, 0.02, 0.29, 0.1, 0.0, 0.26, 0.01, 0.05, 0.0, 0.01, 0.0, 0.0, 2.05, 0.05, 0.29, 0.0, 0.09, 0.0, 0.0, 0.06, 0.01, 0.0, 0.01, 0.01, 0.01, 0.27, 0.03, 0.12, 0.07, 0.01, 0.09, 0.01, 0.02], "other_optical_frequencies_cm-1": [24, 86, 89, 110, 120, 134, 136, 145, 153, 159, 160, 169, 180, 194, 197, 199, 213, 242, 242, 247, 270, 306, 396, 403, 424, 426, 538, 552, 576, 579, 598, 602, 953, 964, 974, 984, 999, 1114, 1128, 1157], "highest_polar_longitudinal_frequency_cm-1": 1182}, "structure": {"cell": {"a": 9.456, "c": 7.57}, "sites": [["K", "1a", 0, 0, 0], ["K", "2d", "1/3", "2/3", 0.0074], ["K", "6g", 0.0018, 0.3345, 0.2561], ["Sc", "1b", 0, 0, 0.5], ["Sc", "2d", "1/3", "2/3", 0.5321], ["P", "6g", 0.0119, 0.672, 0.273], ["O", "6g", 0.0069, 0.1832, 0.6603], ["O", "6g", 0.0657, 0.6996, 0.082], ["O", "6g", 0.1444, 0.6624, 0.3861], ["O", "6g", 0.1535, 0.4878, 0.7017]], "relaxed_in": "r²SCAN", "starting_structure": "a measured one from the Crystallography Open Database"}, "ground_state": {"method": "r²SCAN", "program": "dft", "energy_above_hull_meV_per_atom": 0, "magnetic_order": "none"}, "notes_on_the_results": {"notes": ["Of the 7.31 that the ions add to the mean permittivity, 2.05 comes from the vibration at 285 cm⁻¹ (kinetic energy 70% Sc and 29% O), 1.36 from that at 42 cm⁻¹ (87% K and 12% O) and 0.89 from that at 133 cm⁻¹ (70% K and 19% O). The polar vibrations' mean frequency, weighted by what each adds and taken over inverse squares, is 87 cm⁻¹. That leaves out those under 42 cm⁻¹, which together add only 0.03.", "The lowest optical vibration's kinetic energy is 69% O and 27% K, and the highest one's 57% O and 43% P.", "The lowest vibration at Γ, at 24 cm⁻¹, is too near zero to tell whether the crystal would distort.", "The structure's symmetry forbids piezoelectricity."]}, "run_times": {"this_property": ["r²SCAN DFPT Γ-point phonons, permittivity and Born charges with their ground state (42 atoms, 18 k-points, further k-points of its own for the field's response): 94 s on 16 vCPUs (Intel Xeon)."]}}